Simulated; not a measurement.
{"material": "amorphous Hf₀.₈Al₀.₂O₁.₉ on GaAs", "family": "amorphous insulators on silicon, germanium and other cubic channels", "design": {"channel": "GaAs", "host": "Hf", "guest": "Al", "share": 0.2, "nitrogen": 0}, "what": "one cell of amorphous Hf₀.₈Al₀.₂O₁.₉", "formula": "Al8Hf32O76", "method": "Quenched from the melt with the learned potential PET-MAD, which also gave the vibrations, and relaxed with its cell in r²SCAN (our DFT code). The gap with vibrations is from one snapshot, so its difference from the gap at rest is noisy. A gap is at Γ. It passes over one filled level for every 20 anions, and up to as many empty ones that are spread over fewer than ten atoms. The optical permittivity is from r²SCAN in VASP.", "check_against_measurements": {"summary": "This method failed its check, against internal photoemission from one group on 12 channels and photoemission from seven groups on silicon. Between channels, a change in the insulator's conduction edge over the channel's valence edge was 0.68 eV off (root mean square), where 0.5 was allowed and predicting no change gives 0.70. A change of insulator was 0.69 eV off for electrons, against 0.64, and 0.87 for holes, against 0.92. Without silica, both were about twice as far off as predicting no change. Against internal photoemission, the conduction edges of insulators other than silica lay 0.5 eV too low on silicon, on average, and 0.5 eV too high on germanium. Barriers for holes were 0.7 eV too high on average, and Al₂O₃'s and HfO₂'s on silicon 0.9 to 2.3 eV too high. Nine of the alloy channels weren't compared, SiGe among them. The channel's gap, which the barrier for electrons subtracts, is unchecked, as are the density, the permittivity and the bonds.", "properties": {}}, "caveats": ["By our own rule, a cell is partly crystallised if its cations' strongest Bragg peak is over half a perfect crystal's. Glassy ones have 0.15 to 0.4 of it, and some lie between.", "The hybrid's gaps of these glasses can miss those of real films by about 2 eV either way. Silica's is 9.9 eV against a measured 8.9 (Afanas'ev and Stesmans, 2000)."], "quench_ps": 13.8, "partly_crystallised": false, "density_g_cm3": 7.901, "optical_permittivity_zz": 3.851, "gap_ev": {"r2scan": 4.499, "hse06": 5.578, "dielectric_dependent_pbe0": 6.429, "dielectric_dependent_pbe0_with_vibrations": 6.259}, "cations": {"Al": {"anions_around": 4.5, "median_bond_angstrom": 1.789}, "Hf": {"anions_around": 6.281, "median_bond_angstrom": 2.099}}, "largest_force_left_ev_angstrom": 0.024, "structure_from_learned_potential": {"lattice_angstrom": [[11.47, 0.0, 0.0], [0.0, 11.47, 0.0], [0.0, 0.0, 11.47]], "sites_fractional": [["O", 0.2892, 0.624, 0.2348], ["O", 0.5153, 0.3453, 0.5425], ["O", 0.3064, 0.5273, 0.4312], ["O", 0.6963, 0.218, 0.5974], ["Hf", 0.4839, 0.9144, 0.4589], ["O", 0.2959, 0.237, 0.6405], ["O", 0.2315, 0.4608, 0.6869], ["Hf", 0.0032, 0.4035, 0.1648], ["Hf", 0.2566, 0.707, 0.3943], ["Hf", 0.1394, 0.6131, 0.6996], ["O", 0.7586, 0.145, 0.363], ["Al", 0.1085, 0.8515, 0.0215], ["Hf", 0.1255, 0.2603, 0.3577], ["O", 0.1311, 0.851, 0.424], ["Hf", 0.0156, 0.9742, 0.5094], ["O", 0.1247, 0.6473, 0.5233], ["Hf", 0.6658, 0.753, 0.3009], ["Hf", 0.8447, 0.0196, 0.9943], ["Hf", 0.6102, 0.3414, 0.7023], ["Hf", 0.7146, 0.7005, 0.8864], ["O", 0.9945, 0.6977, 0.2938], ["O", 0.3523, 0.3878, 0.1053], ["O", 0.0365, 0.1404, 0.982], ["O", 0.2487, 0.7439, 0.7351], ["Hf", 0.9663, 0.7073, 0.4623], ["Hf", 0.2812, 0.071, 0.5852], ["O", 0.3185, 0.2859, 0.3564], ["O", 0.859, 0.3127, 0.1051], ["O", 0.5306, 0.7148, 0.2061], ["O", 0.8595, 0.0311, 0.5702], ["O", 0.7827, 0.5356, 0.8727], ["Al", 0.0579, 0.2891, 0.9372], ["O", 0.7228, 0.3485, 0.3146], ["O", 0.5093, 0.1332, 0.4092], ["O", 0.9524, 0.3947, 0.9062], ["O", 0.2811, 0.1179, 0.0015], ["Hf", 0.7756, 0.3557, 0.9401], ["Hf", 0.9085, 0.731, 0.1474], ["O", 0.4119, 0.7505, 0.464], ["O", 0.2837, 0.0439, 0.7727], ["O", 0.4954, 0.2052, 0.1704], ["O", 0.7478, 0.7334, 0.7218], ["O", 0.9718, 0.9925, 0.3394], ["O", 0.6888, 0.0028, 0.7056], ["O", 0.3768, 0.3642, 0.8868], ["Hf", 0.5632, 0.6337, 0.5579], ["O", 0.6045, 0.3567, 0.8789], ["O", 0.955, 0.8994, 0.0535], ["O", 0.9888, 0.1931, 0.6943], ["O", 0.3655, 0.606, 0.0167], ["O", 0.145, 0.1044, 0.4522], ["O", 0.6505, 0.4129, 0.0829], ["Hf", 0.9776, 0.5866, 0.9337], ["Hf", 0.079, 0.0652, 0.8028], ["O", 0.7884, 0.1806, 0.9003], ["O", 0.4964, 0.439, 0.2821], ["Hf", 0.1089, 0.327, 0.6661], ["O", 0.7079, 0.9252, 0.9527], ["O", 0.4483, 0.9955, 0.6116], ["O", 0.7873, 0.343, 0.743], ["O", 0.1438, 0.5518, 0.8765], ["Al", 0.5402, 0.0305, 0.7299], ["Hf", 0.8181, 0.145, 0.7179], ["O", 0.1279, 0.0001, 0.6442], ["Al", 0.5593, 0.8928, 0.9628], ["O", 0.1438, 0.4176, 0.2696], ["O", 0.4689, 0.9328, 0.0773], ["O", 0.8162, 0.0912, 0.1591], ["O", 0.3239, 0.9841, 0.4372], ["O", 0.1397, 0.1544, 0.2201], ["O", 0.2753, 0.8167, 0.9957], ["O", 0.1607, 0.247, 0.8287], ["O", 0.5073, 0.1828, 0.7436], ["O", 0.9576, 0.2897, 0.3024], ["Hf", 0.6528, 0.4885, 0.2441], ["Hf", 0.3447, 0.4115, 0.554], ["Hf", 0.8419, 0.5278, 0.6881], ["Hf", 0.8024, 0.9837, 0.3092], ["O", 0.1507, 0.9534, 0.1303], ["O", 0.9348, 0.545, 0.1063], ["Al", 0.1517, 0.0981, 0.0812], ["Hf", 0.3538, 0.1945, 0.8423], ["O", 0.4824, 0.1622, 0.9639], ["Al", 0.4133, 0.1776, 0.2989], ["O", 0.913, 0.0157, 0.8172], ["Hf", 0.2986, 0.8706, 0.8366], ["O", 0.6267, 0.6044, 0.4013], ["O", 0.3434, 0.0622, 0.2291], ["O", 0.9966, 0.4508, 0.6612], ["Al", 0.822, 0.2331, 0.2406], ["Hf", 0.38, 0.7456, 0.1267], ["O", 0.5631, 0.7396, 0.9516], ["Hf", 0.3241, 0.4542, 0.2687], ["O", 0.9524, 0.8286, 0.5932], ["O", 0.1269, 0.9172, 0.8803], ["O", 0.8577, 0.5962, 0.5303], ["O", 0.0645, 0.7061, 0.0406], ["O", 0.6043, 0.8112, 0.5597], ["O", 0.8044, 0.8265, 0.4293], ["O", 0.6156, 0.9235, 0.3449], ["Hf", 0.2738, 0.4776, 0.9696], ["O", 0.4776, 0.9334, 0.8354], ["O", 0.1287, 0.3722, 0.0434], ["O", 0.8535, 0.7166, 0.9761], ["Hf", 0.7722, 0.8696, 0.6085], ["Hf", 0.5026, 0.3241, 0.0345], ["Al", 0.4163, 0.0787, 0.0887], ["O", 0.6606, 0.5121, 0.6506], ["O", 0.7806, 0.8488, 0.1974], ["O", 0.4322, 0.5471, 0.6207], ["Hf", 0.6329, 0.2453, 0.4394], ["O", 0.1548, 0.3462, 0.5054], ["O", 0.9711, 0.6412, 0.7633], ["O", 0.294, 0.8307, 0.2646], ["O", 0.7602, 0.6294, 0.2136], ["Hf", 0.1973, 0.9781, 0.3006]]}, "structure_after_r2scan": {"lattice_angstrom": [[11.408, -0.315, 0.511], [-0.315, 11.313, 0.12], [0.511, 0.12, 11.667]], "sites_fractional": [["O", 0.2524, 0.6544, 0.2618], ["O", 0.5414, 0.3489, 0.5468], ["O", 0.3118, 0.5349, 0.4236], ["O", 0.7043, 0.2148, 0.6107], ["Hf", 0.5101, 0.8827, 0.4928], ["O", 0.3001, 0.2628, 0.587], ["O", 0.2452, 0.4625, 0.6555], ["Hf", 0.9904, 0.3806, 0.1434], ["Hf", 0.2738, 0.7355, 0.4105], ["Hf", 0.1497, 0.6048, 0.6955], ["O", 0.7447, 0.1188, 0.38], ["Al", 0.1018, 0.8494, 0.0117], ["Hf", 0.1115, 0.2602, 0.3396], ["O", 0.1189, 0.86, 0.4184], ["Hf", 0.0324, 0.0031, 0.5121], ["O", 0.13, 0.6628, 0.5283], ["Hf", 0.6182, 0.7406, 0.2812], ["Hf", 0.837, 0.0111, 0.0025], ["Hf", 0.6224, 0.3395, 0.7083], ["Hf", 0.713, 0.6973, 0.9027], ["O", 0.9617, 0.7108, 0.3065], ["O", 0.34, 0.372, 0.1045], ["O", 0.0288, 0.1301, 0.971], ["O", 0.2667, 0.7397, 0.7232], ["Hf", 0.9755, 0.7307, 0.4708], ["Hf", 0.3163, 0.0861, 0.5515], ["O", 0.2933, 0.3094, 0.3324], ["O", 0.8279, 0.3024, 0.1151], ["O", 0.5067, 0.7295, 0.1699], ["O", 0.8866, 0.0592, 0.5963], ["O", 0.7932, 0.5312, 0.8793], ["Al", 0.0508, 0.2795, 0.9032], ["O", 0.687, 0.3148, 0.3259], ["O", 0.4487, 0.1553, 0.4144], ["O", 0.9518, 0.394, 0.9307], ["O", 0.2738, 0.1028, 0.9895], ["Hf", 0.7699, 0.3503, 0.9522], ["Hf", 0.893, 0.7167, 0.155], ["O", 0.4569, 0.7403, 0.4098], ["O", 0.3063, 0.0433, 0.7412], ["O", 0.4994, 0.2109, 0.1667], ["O", 0.7662, 0.7434, 0.7461], ["O", 0.9844, 0.0207, 0.3484], ["O", 0.6969, 0.0097, 0.7292], ["O", 0.3815, 0.3674, 0.8829], ["Hf", 0.64, 0.6267, 0.5609], ["O", 0.6105, 0.3527, 0.8817], ["O", 0.9487, 0.8966, 0.0499], ["O", 0.9915, 0.2232, 0.7632], ["O", 0.3199, 0.5858, 0.0738], ["O", 0.1955, 0.0921, 0.4211], ["O", 0.6458, 0.4145, 0.0796], ["Hf", 0.9785, 0.5862, 0.9399], ["Hf", 0.0764, 0.0572, 0.7986], ["O", 0.7829, 0.1716, 0.9158], ["O", 0.4834, 0.4699, 0.2605], ["Hf", 0.1263, 0.3094, 0.6455], ["O", 0.7029, 0.8997, 0.964], ["O", 0.5172, 0.044, 0.5769], ["O", 0.7997, 0.3406, 0.7509], ["O", 0.1525, 0.5454, 0.8742], ["Al", 0.5504, 0.0435, 0.723], ["Hf", 0.8225, 0.1556, 0.7343], ["O", 0.1331, 0.0768, 0.6318], ["Al", 0.5493, 0.8825, 0.9494], ["O", 0.1262, 0.4197, 0.2484], ["O", 0.4543, 0.9325, 0.0623], ["O", 0.8125, 0.076, 0.1698], ["O", 0.3331, 0.9094, 0.5113], ["O", 0.1221, 0.1563, 0.2034], ["O", 0.2709, 0.8095, 0.9801], ["O", 0.1833, 0.2413, 0.8138], ["O", 0.5062, 0.1895, 0.7454], ["O", 0.939, 0.2822, 0.2897], ["Hf", 0.6491, 0.4667, 0.2457], ["Hf", 0.3821, 0.4393, 0.5382], ["Hf", 0.864, 0.5217, 0.7036], ["Hf", 0.8116, 0.9681, 0.3233], ["O", 0.1426, 0.9488, 0.1187], ["O", 0.9291, 0.5335, 0.118], ["Al", 0.1366, 0.0994, 0.0688], ["Hf", 0.3525, 0.1908, 0.8459], ["O", 0.477, 0.1658, 0.9634], ["Al", 0.3917, 0.2004, 0.2855], ["O", 0.9076, 0.0051, 0.8183], ["Hf", 0.303, 0.8701, 0.8202], ["O", 0.6477, 0.5965, 0.394], ["O", 0.327, 0.0783, 0.2187], ["O", 0.022, 0.4514, 0.6639], ["Al", 0.7994, 0.2172, 0.251], ["Hf", 0.3491, 0.76, 0.1277], ["O", 0.545, 0.7288, 0.9298], ["Hf", 0.3052, 0.4837, 0.2484], ["O", 0.9771, 0.8542, 0.611], ["O", 0.1291, 0.9101, 0.8674], ["O", 0.8508, 0.6162, 0.5542], ["O", 0.0593, 0.7023, 0.0446], ["O", 0.6233, 0.8037, 0.5891], ["O", 0.8314, 0.8562, 0.4661], ["O", 0.6235, 0.9098, 0.3592], ["Hf", 0.2647, 0.4619, 0.9722], ["O", 0.4808, 0.9342, 0.823], ["O", 0.1276, 0.3422, 0.0219], ["O", 0.8535, 0.7084, 0.9848], ["Hf", 0.7988, 0.8864, 0.6416], ["Hf", 0.4964, 0.3281, 0.0331], ["Al", 0.4096, 0.0779, 0.0829], ["O", 0.6813, 0.5092, 0.6786], ["O", 0.7746, 0.835, 0.2182], ["O", 0.4775, 0.5686, 0.6005], ["Hf", 0.6127, 0.2054, 0.4668], ["O", 0.0586, 0.2649, 0.5052], ["O", 0.9857, 0.6408, 0.7701], ["O", 0.3007, 0.8581, 0.2707], ["O", 0.7258, 0.6238, 0.1863], ["Hf", 0.1774, 0.9801, 0.282]]}, "run_times": ["r²SCAN and HSE06 on the channel's crystal in our DFT code (8 atoms): 46 s on 16 vCPUs (Intel Xeon).", "melt, quench and vibrations of the glass with PET-MAD, 6 runs (116 atoms): 1,861 to 2,797 s each on 4 vCPUs (AMD EPYC).", "r²SCAN relaxation of the glass in our DFT code, 6 runs (116 atoms): 190 to 754 s each on 16 vCPUs (AMD EPYC, Intel Xeon).", "levels of the glass in our DFT code, once with HSE06 and twice with dielectric-dependent PBE0, 6 runs (116 atoms): 586 to 992 s each on 16 vCPUs (AMD EPYC, Intel Xeon).", "melt and quench of the insulator on the channel with PET-MAD, 10 runs (216 atoms): 429 to 3,243 s each on 16 vCPUs (AMD EPYC, Intel Xeon).", "r²SCAN relaxation of the stack in our DFT code, 10 runs (216 atoms): 249 to 667 s each on 16 vCPUs (AMD EPYC, Intel Xeon)."]}